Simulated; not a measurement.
{"formula": "Gd2Pd3PtSn2", "space_group": "P3m1", "property": "Mössbauer parameters", "of": {"nucleus": "155Gd"}, "method": {"name": "r²SCAN", "program": "dft", "known_error": "In our tests its isomer shifts missed 17 measured ones by 0.02 mm/s on average, of a range of 0.7."}, "notes": ["The parameters are for atoms at rest. Velocities are for the γ ray of 86.5 keV. The coupling is eQVzz, for the ground level's tabulated quadrupole moment Q of +1270 mb (Stone, IAEA, INDC(NDS)-0833, 2021). A site's number counts its element's sites in the structure's order.", "The isomer shift is against a source in SmPd₃, from the density at the nucleus by a straight line that is fitted to the measured shifts of 17 sites. Thirteen of those sites are in closely related silicides, and none is in an oxide. In our tests on three metals, Vzz was 0.4 to 1.6 times the measured one.", "Spin–orbit coupling is left out, which can move the gradients at and beside Gd, Pt and Sn. In our tests it moved some heavy elements' by next to nothing, and Bi's in Bi₂Se₃ by over half.", "The gradients are those of the magnetic state, whose order, uneven filling of the orbitals or slight distortion can give a site a gradient or an asymmetry that the structure's symmetry forbids.", "The remaining notes are on the crystal's structure and ground state.", "r²SCAN can choose the wrong magnetic order in a metal."], "caution": "The crystal's structure or ground state is in some doubt; see the notes after the results.", "structure": {"cell": {"a": 4.568, "c": 9.066}, "sites": [["Gd", "1a", 0, 0, 0], ["Gd", "1b", "1/3", "2/3", 0.4966], ["Pd", "1a", 0, 0, 0.3354], ["Pd", "1a", 0, 0, 0.6651], ["Pd", "1b", "1/3", "2/3", 0.8296], ["Pt", "1b", "1/3", "2/3", 0.1625], ["Sn", "1c", "2/3", "1/3", 0.2446], ["Sn", "1c", "2/3", "1/3", 0.745]], "relaxed_in": "r²SCAN", "starting_structure": "a calculated one from the Open Quantum Materials Database"}, "values": {"sites": {"Gd1": {"isomer_shift_mm_per_s": 0.38, "quadrupole_coupling_mm_per_s": -2.52, "Vzz_1e21_V_per_m2": -5.71, "asymmetry": 0, "Vzz_axis": "along c (towards a neighbouring Pd)"}, "Gd2": {"isomer_shift_mm_per_s": 0.36, "quadrupole_coupling_mm_per_s": -4.27, "Vzz_1e21_V_per_m2": -9.7, "asymmetry": 0, "Vzz_axis": "along c (along its bonds to Pd and Pt)"}}, "mean_isomer_shift_mm_per_s": 0.37}, "ground_state": {"method": "r²SCAN", "program": "dft", "energy_above_hull_meV_per_atom": 5, "magnetic_order": "ferromagnetic", "kind_of_order_is_decided_in_this_method": false}, "notes_on_the_results": {"notes": ["No hyperfine field is given, since in our tests at Eu and Gd its contact part was 3 to 8 times the whole measured field.", "The remaining notes are on the crystal's structure and ground state.", "The magnetic order is undecided, since the lowest states are too close to rank with confidence."]}, "run_times": {"this_property": ["r²SCAN single point with electric field gradients, 2 runs (8 atoms, spin-polarised): 71 s (1,344 k-points) and 6.8 min (2,916 k-points) on 16 vCPUs."]}}